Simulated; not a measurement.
{"formula": "Al", "space_group": "Fm-3m", "property": "the elastic constants, and the bulk, shear and Young's moduli", "method": {"name": "small strains, starting from the crystal as relaxed in RPBE", "program": "our DFT code", "run_in": "RPBE", "as_run": ["Our DFT code strained the relaxed crystal, in RPBE."], "in_general": "The cell is strained slightly along each independent direction, its atoms are relaxed, and the elastic constants are read from the stresses, in the ground state's own method and magnetic order. The moduli are Hill's means for a dense polycrystal at 0 K. They say how a perfect crystal gives at first, and nothing of when it yields or breaks. Our DFT code, VASP or ABINIT gives the forces and stresses, and our own scripts fit the constants to them. Outside our DFT code they also relax the atoms, and they correct VASP's stress for its cutoff."}, "notes": ["Our DFT code strained the relaxed crystal, in RPBE."], "values": {"bulk_modulus_in_GPa": 76, "shear_modulus_in_GPa": 29, "Young's_modulus_in_GPa": 77}, "structure": {"cell": {"a": 4.065}, "sites": [["Al", "4a", 0, 0, 0]], "relaxed_in": "RPBE", "starting_structure": "a measured one from the Crystallography Open Database"}, "notes_on_the_results": {"notes": ["Elastic constants in GPa (atoms relaxed under strains of about 2%): C₁₁ = 109, C₁₂ = 59.4, C₄₄ = 32.2.", "A polycrystal, by Hill's mean: bulk modulus 76.1 GPa, shear modulus 29.1 GPa, Young's modulus 77.5 GPa, Poisson's ratio 0.33."]}, "run_times": {"this_calculation": ["Our DFT code, RPBE relaxation in a fixed cell for the elastic constants, 2 runs (1 atom, 28×28×28 k-mesh, 1 step): 4 s each on 4 vCPUs (AMD EPYC)."]}}